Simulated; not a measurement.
{"formula": "K2PdF4", "space_group": "C2/m", "property": "effective masses", "method": {"name": "r²SCAN without spin–orbit coupling or phonons, as the bare bands' conductivity masses, averaged over each edge's carriers at 300 K", "program": "The DFT code and BoltzTraP2 26.3.1"}, "notes": ["A carrier's mass is the harmonic mean over directions.", "The distance to the next band is the least at one k-point, among the states within 0.1 eV of the edge.", "A density-of-states mass gives the effective density of states at 300 K, and can lie under the conductivity mass where a band isn't parabolic.", "Values are capped at 50 mₑ. A heavier mass is only rough, and the interpolation's noise can make it far too light.", "Coordinates of k are in the reciprocal axes of the conventional cell.", "The remaining notes are on the crystal's structure and ground state.", "In our tests on compounds of Rh, Ir, Pd, Pt or Au with oxygen or a halogen, the gap in r²SCAN was typically 30 to 50% narrower than HSE06's, which may itself be too wide."], "caution": "Some of these results are doubtful; see the notes after them.", "structure": {"cell": {"a": 9.47, "b": 5.909, "c": 4.292, "beta": 91.38}, "sites": [["K", "4i", 0.3484, 0, 0.2787], ["Pd", "2a", 0, 0, 0], ["F", "8j", 0.1078, 0.2394, 0.2209]], "relaxed_in": "r²SCAN", "starting_structure": "a calculated one from the Materials Project"}, "values": {"electron_mass_mₑ": 6.9, "electron_masses_by_direction_mₑ": {"along b": 2.5, "normal to the ab plane": 27, "along a": "over 50"}, "electron_density_of_states_mass_mₑ": 14, "effective_density_of_conduction_states_at_300_K_per_cm3": 1.3e+21, "conduction_bottom_at": "near k = (0.01, 0.48, −0.01)", "distance_to_the_next_conduction_band_eV": 2.71, "hole_mass_mₑ": 37, "hole_masses_by_direction_mₑ": {"along c": 25, "along b": 35, "along a": "over 50"}, "hole_density_of_states_mass_mₑ": 29, "effective_density_of_valence_states_at_300_K_per_cm3": 3.9e+21, "valence_top_at": "zone-boundary point k = (0.5, 0.5, −0.5)", "distance_to_the_next_valence_band_eV": 0.0}, "ground_state": {"method": "r²SCAN", "program": "dft", "energy_above_hull_meV_per_atom": 0, "magnetic_order": "none"}, "notes_on_the_results": {"notes": ["Electrons, whose edge lies at a point near k = (0.01, 0.48, −0.01): 2.53 mₑ along b, 26.6 normal to the ab plane and 240 along a, with a harmonic mean of 6.86. Their density-of-states mass, with all bands and valleys, is 13.8 mₑ. At the edge's own wavevector, the next band lies 3.73 eV higher. Among the states within 0.1 eV of the edge, that vertical distance falls to about 2.71 eV.", "Holes, whose edge lies at the zone-boundary point k = (0.5, 0.5, −0.5): 24.8 mₑ along c, 35.4 along b and 81 along a, with a harmonic mean of 37.1. Their density-of-states mass, with all bands and valleys, is 28.7 mₑ. At the edge's own wavevector, the next band lies 0.04 eV lower. Among the states within 0.1 eV of the edge, that vertical distance falls to zero.", "The gap of these bands, 2.50 eV, is well under HSE06's with spin–orbit coupling, 4.28, so their edges may be other states than the real ones, or have other shapes."], "on_the_method": {"known_error": "We have no test on bands as narrow as its electrons' and holes', whose masses depend strongly on the functional, and whose real carriers often hop as small polarons."}}, "run_times": {"this_property": ["r²SCAN single point with band energies, 2 runs (7 atoms, 80 k-points): 6 s (bands at 1 k-point) and 8 s (bands at 119 k-points) on 4 vCPUs (AMD EPYC).", "r²SCAN single point with band energies, 3 runs (7 atoms, 80 k-points): from 6 s (bands at 298 k-points) to 7 s (bands at 320 k-points) on 16 vCPUs (AMD EPYC), summing to 19 s.", "BoltzTraP2, band interpolation and Boltzmann transport (7 atoms, 5 bands, 377 irreducible k-points): 6 s on 4 vCPUs (Intel Xeon).", "Together these used 6.4 vCPU-minutes."]}}